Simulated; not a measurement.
{"formula": "BaZnSi", "space_group": "P6_3/mmc", "property": "plasma frequency and Fermi velocity", "method": {"name": "r²SCAN", "program": "The DFT code and BoltzTraP2 26.3.1", "known_error": "In our tests on 28 metals, its plasma frequencies missed the measured ones by 13% in the median and were mostly too high, most of all in the magnets Fe and FeSn, at 1.7 and 2.6 times the measured."}, "notes": ["BoltzTraP2 interpolated the bands from 2648 irreducible k-points. The sums over the Fermi surface are at 300 K, without spin–orbit coupling. The plasma frequency is Drude's, unscreened. All electrons are taken to have one mean free path λ, which isn't calculated. Correlations that make electrons heavier are left out.", "The remaining notes are on the crystal's structure and ground state.", "A crystal with this formula and space group has been made, but this one began from another, predicted structure, and needn't have the same arrangement of atoms."], "values": {"plasma_frequency_eV": 1.69, "rms_fermi_velocity_1e5_m_per_s": 3.58, "resistivity_times_mean_free_path_1e-16_ohm_m2": 69.5, "lowest_plasma_frequency_eV": 0.99, "highest_plasma_frequency_eV": 1.95, "resistivity_times_mean_free_path_along_best_axis_1e-16_ohm_m2": 56.5, "resistivity_times_mean_free_path_along_worst_axis_1e-16_ohm_m2": 129}, "structure": {"cell": {"a": 4.344, "c": 19.691}, "sites": [["Ba", "2a", 0, 0, 0], ["Ba", "2b", 0, 0, 0.25], ["Zn", "4f", "1/3", "2/3", 0.1247], ["Si", "4f", "1/3", "2/3", 0.6249]], "relaxed_in": "r²SCAN", "starting_structure": "a calculated one from the Alexandria database"}, "ground_state": {"method": "r²SCAN", "program": "dft", "energy_above_hull_meV_per_atom": 0, "magnetic_order": "none"}, "notes_on_the_results": {"notes": ["The plasma frequency is 1.95 eV in the ab plane and 0.99 along c, with a root mean square of 1.69. On their own k-mesh, these sums have 0.23 states per eV and atom at the Fermi level.", "The resistivity times λ is 56.5 × 10⁻¹⁶ Ω m² in the ab plane and 129 along c, with a harmonic mean of 69.5."]}, "run_times": {"this_property": ["r²SCAN single point with band energies (12 atoms, 162 k-points, bands at 32 k-points): 41 s on 4 vCPUs (Intel Xeon).", "r²SCAN single point with band energies, 11 runs (12 atoms, 162 k-points): from 8 s (bands at 81 k-points) to 58 s (bands at 1,014 k-points) on 16 vCPUs, summing to 4.8 min.", "BoltzTraP2, band interpolation and Boltzmann transport, 6 runs (12 atoms, 12 bands): from 4 s (32 irreducible k-points) to 72 s (2,648 irreducible k-points) on 4 vCPUs, summing to 1.7 min.", "Together these used 87 vCPU-minutes."]}}